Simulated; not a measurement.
{"formula": "Sr2Bi2O2Se3", "space_group": "C2/m", "property": "refractive index and optical absorption", "method": {"name": "r²SCAN by independent particles, moved to HSE06's gap, without excitons, local fields, phonons or spin–orbit coupling", "program": "dft", "known_error": "In our tests on 54 crystals with direct gaps over 1.2 eV, it missed the refractive index measured below the gap by 3% on average, while Abbe numbers were about a quarter too high, and absorption near the edge was often only half the measured."}, "notes": ["If p, d or f levels of Bi form a band edge, spin–orbit coupling mixes them, which can shrink the spread between polarisations.", "The onsets share the error of HSE06's gap. In our tests on 56 compounds of Tl, Pb or Bi, HSE06 without spin–orbit coupling missed the measured gap by 0.5 eV on average, and was usually too wide.", "Coordinates of k are in the reciprocal axes of the conventional cell.", "The remaining notes are on the crystal's structure and ground state.", "Without spin–orbit coupling, the gap in r²SCAN of a compound of Pb, Bi or Po can be far wider than the real one, as it is in PbTe and Bi₂Te₃.", "With spin–orbit coupling a gap in r²SCAN is usually too narrow, so it needn't be nearer the real one than the gap without."], "caution": "Some of these results are doubtful; see the notes after them.", "values": {"refractive_index_at_long_wavelengths": 2.98, "electronic_permittivity": 8.85, "refractive_index_at_589_nm": 3.66, "refractive_index_at_589_nm_by_polarisation": {"at 5° from c": 2.46, "nearly perpendicular to the bc plane": 4.11, "along b": 4.16}, "birefringence_at_long_wavelengths": 0.942, "birefringence_at_589_nm": 1.705, "abbe_number": null, "onset_of_direct_absorption_at_1_per_μm_eV": 1.82, "onset_above_band_gap_eV": 0.13, "onset_of_direct_absorption_at_10_per_μm_eV": 2.52, "direct_absorption_at_589_nm_per_μm": 2.6, "efficiency_of_an_ideal_solar_cell_0.5_μm_thick_by_direct_absorption_percent": 23.7}, "structure": {"cell": {"a": 13.566, "b": 4.101, "c": 9.581, "beta": 123.17}, "sites": [["Sr", "4i", 0.1069, 0, 0.3977], ["Bi", "4i", 0.3086, 0, 0.8624], ["O", "4i", 0.3126, 0, 0.6479], ["Se", "2a", 0, 0, 0], ["Se", "4i", 0.3714, 0, 0.2858]], "relaxed_in": "r²SCAN", "starting_structure": "a measured one from the Crystallography Open Database"}, "ground_state": {"method": "r²SCAN", "program": "dft", "energy_above_hull_meV_per_atom": 0, "magnetic_order": "none"}, "notes_on_the_results": {"notes": ["Every transition is moved up by 0.20 eV, which makes the least direct gap 1.75 eV, as in HSE06. The band gap in HSE06 is 1.69 eV, and without phonons nothing is absorbed between the two.", "The transition across r²SCAN's least direct gap, at the zone-boundary point k = (1, 0, 0), is allowed: its Kane energy 2|p|²/m is 1.80 eV, as a mean over polarisations.", "Some polarisation reaches 1 per μm at 1.76 eV, and at 2.66 eV all of them do, a spread of 0.90 eV. The first polarisation lies nearly perpendicular to the bc plane and the last at 7° from c, 90° apart.", "Up to 9 eV, the mean ε₂, smoothed, has peaks of 18 at 3.1 eV and 6.1 at 7.1 eV.", "Light of 589 nm lies above the direct gap, so the index there is the real part of a complex one, which we haven't tested and which can change fast with the wavelength. The mean index rises by 1.1928 from 656 to 486 nm, for an Abbe number of 2.2, which doesn't count, since the crystal absorbs at or near those wavelengths.", "Sunlight (AM1.5G) offers 22.7 mA/cm² above the band gap of 1.69 eV, of which a film 500 nm thick on a mirror, with no reflection at its front, absorbs 18.6 by direct transitions. With only the radiative loss of a perfect absorber with that gap, a film's efficiency would be 23.7%.", "Spin–orbit coupling, which is left out, narrows the least direct gap by 0.50 eV, and may move the onsets by as much. The absorption at 589 nm could then be much stronger. A solar cell's efficiency could be far from this one.", "The remaining notes are on the crystal's structure and ground state.", "The crystal's relaxation began in space group P2_1/c with 18 atoms in the primitive cell, and ended within 0.03 Å of the higher symmetry of space group C2/m."]}, "run_times": {"this_property": ["HSE06 single point with band energies (9 atoms, 81 k-points, bands at 5 k-points): 30 s on 16 vCPUs (AMD EPYC).", "r²SCAN single point with independent-particle optics, 2 runs (9 atoms, 81 k-points): 17 s (1 k-point for the optics, 27 empty bands) and 9.2 min (52 empty bands) on 4 vCPUs (AMD EPYC).", "Together these used 46 vCPU-minutes."]}}